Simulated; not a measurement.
{"formula": "Ba3BAsS7", "space_group": "Pnma", "property": "surface energy and band edges", "of": {"face": "(1 0 2)", "termination": "2 S, with Ba2S2 at 0.41 Å beneath it as cut"}, "method": {"name": "r²SCAN+rVV10 on a slab, with HSE06 for the band edges that are marked so", "program": "dft", "known_error": "In our tests on ten faces, ionisation energies were on average 0.4 eV off in HSE06 and 0.8 in r²SCAN, and up to 1.1 and 1.7 too low (MgO), and seven faces' affinities 0.3 and 0.4 eV off on average, and up to 0.9 and 1.2; the surface energy is untested."}, "notes": ["The band edges are the crystal's own, and leave out the face's states in the gap.", "The cut breaks 13.1 Ba–S (3.30 to 3.42 Å) bonds per nm², for the two new faces together.", "The slab is bare and stoichiometric. A learned potential (PET-OMat) chose its cut and starting positions, from which r²SCAN+rVV10 relaxed it, with its middle held. A reconstruction may have been missed.", "The remaining notes are on the crystal's structure and ground state.", "The gap in r²SCAN+rVV10 is typically 20 to 30% too narrow, by our tests."], "values": {"surface_energy_J_per_m2": 0.43, "ionisation_energy_eV": 5.06, "electron_affinity_eV": 3.3, "ionisation_energy_hse06_eV": 5.46, "electron_affinity_hse06_eV": 2.95, "gap_at_face_eV": 0.47, "filled_surface_states_above_valence_top_eV": 1.02, "empty_surface_states_below_conduction_bottom_eV": 0.28, "tensile_surface_stress_averaged_over_directions_N_per_m": -0.2, "outer_atoms_move_out_from_slab_middle_A": {"S": -0.23}}, "structure": {"cell": {"a": 8.868, "b": 6.652, "c": 21.18}, "sites": [["Ba", "4c", 0.009, 0.25, 0.103], ["Ba", "4c", 0.4085, 0.25, 0.7757], ["Ba", "4c", 0.4882, 0.25, 0.0761], ["B", "4c", 0.2629, 0.25, 0.2279], ["As", "4c", 0.2352, 0.25, 0.9425], ["S", "4c", 0.0807, 0.25, 0.8638], ["S", "4c", 0.2094, 0.25, 0.3113], ["S", "4c", 0.4734, 0.25, 0.9186], ["S", "8d", 0.2103, 0.5136, 0.0007], ["S", "8d", 0.2178, 0.5178, 0.6834]], "relaxed_in": "r²SCAN+rVV10", "starting_structure": "a guess, made by putting other elements into another crystal's structure, and relaxing or resizing it with learned potentials", "slab": {"atoms": 144, "thickness_A": 20.4, "surface_cell": {"a": 6.65, "b": 27.63, "gamma": 90.0}}}, "ground_state": {"method": "r²SCAN+rVV10", "program": "dft", "energy_above_hull_meV_per_atom": 2, "magnetic_order": "none"}, "run_times": {"this_property": ["The learned potential PET-OMat, first guess at the structure, which DFT may not use (48 atoms): 21 s on 4 vCPUs (Intel Xeon).", "The learned potential PET-OMat, screening and relaxations of candidate slabs, 4 runs: from 1.9 min (at most 128 atoms, 1 face) to 11 min (at most 200 atoms, 3 faces) on 16 vCPUs, summing to 26 min.", "r²SCAN+rVV10 relaxation in a fixed cell, 6 runs (cell with vacuum): from 24 s (48 atoms, 6 k-points, 7 steps) to 3.2 min (144 atoms, 2 k-points, 6 steps) on 16 vCPUs, summing to 11 min.", "r²SCAN+rVV10 single point, 12 runs: from 6 s (48 atoms, 12 k-points) to 3.8 min (144 atoms, 10 k-points, cell with vacuum) on 16 vCPUs, summing to 12 min.", "r²SCAN+rVV10 single point with band energies, 5 runs: from 8 s (48 atoms, 8 k-points, bands at 1 k-point) to 6.7 min (144 atoms, 3 k-points, bands at 10 k-points, cell with vacuum) on 16 vCPUs, summing to 13 min.", "HSE06 single point with band energies (48 atoms, 6 k-points, bands at 2 k-points): 67 s on 32 vCPUs (Intel Xeon).", "HSE06 single point, 3 runs (cell with vacuum): from 1.7 min (48 atoms, 4 k-points) to 7.4 min (96 atoms, 2 k-points) on 16 vCPUs, summing to 16 min.", "Together these used 21 vCPU-hours.", "These runs were for 3 cuts of its faces together."]}}